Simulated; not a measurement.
{"formula": "Ca2SiO4", "space_group": "P2_1/c", "property": "band gap under pressure", "method": {"name": "r²SCAN, from cells of slightly less and more volume with the shape and atoms relaxed, at 0 K", "program": "dft", "known_error": "In our tests of r²SCAN on nine mostly stiff crystals without moments, the gap's dE/d ln V was on average 1.0 eV from the measured one and its dE/dP 7 meV per GPa, though a soft crystal's error per GPa can be many times that."}, "notes": ["The remaining notes are on the crystal's structure and ground state.", "A real form can lie above another if it is made at high pressure or temperature. DFT can also misrank two forms, as r²SCAN puts rutile above anatase, and hcp Co above bcc.", "The gap in r²SCAN is typically 20 to 30% too narrow, by our tests."], "caution": "Some of these results are doubtful; see the notes after them.", "values": {"gap_slope_with_pressure_meV_per_GPa": null, "gap_slope_with_log_volume_eV": null, "least_direct_gap_slope_with_log_volume_eV": null, "hydrostatic_bulk_modulus_GPa": null}, "structure": {"cell": {"a": 8.336, "b": 9.636, "c": 9.965, "beta": 97.06}, "sites": [["Ca", "4e", 0.1234, 0.0491, 0.2904], ["Ca", "4e", 0.1716, 0.0788, 0.9284], ["Ca", "4e", 0.3206, 0.0745, 0.5965], ["Ca", "4e", 0.3996, 0.7171, 0.5624], ["Si", "4e", 0.0199, 0.7042, 0.9299], ["Si", "4e", 0.4519, 0.0691, 0.1934], ["O", "4e", 0.0659, 0.1217, 0.7042], ["O", "4e", 0.0393, 0.6304, 0.4019], ["O", "4e", 0.1136, 0.1926, 0.4627], ["O", "4e", 0.1912, 0.6275, -0.0174], ["O", "4e", 0.2868, -0.0139, 0.1337], ["O", "4e", 0.4006, 0.0355, 0.8308], ["O", "4e", 0.4508, 0.0905, 0.3572], ["O", "4e", 0.4611, 0.217, 0.1172]], "relaxed_in": "r²SCAN", "starting_structure": "a measured one from the Crystallography Open Database"}, "ground_state": {"method": "r²SCAN", "program": "dft", "energy_above_hull_meV_per_atom": 16, "band_gap_eV": 5.05, "magnetic_order": "none"}, "notes_on_the_results": {"notes": ["Under pressure the structure rearranges, with atoms moving by up to 0.18 Å, so the numbers that follow may be far off, and don't count as results. With 2% less and more volume (steps of 0.02 in ln V), and the shape and atoms relaxed, the pressure changes by +1.38 and −1.12 GPa, which is a bulk modulus of 62.5 GPa. Each 1% of volume changes a by 0.72%, b by −0.36% and c by 0.78%, and the angles too. The r²SCAN gap changes by +54 meV when squeezed and by −50 meV when stretched, so dE/d ln V is −2.60 eV and dE/dP is 41.6 meV per GPa. The least direct gap changes by +50 meV when squeezed and by −51 meV when stretched, so its dE/d ln V is −2.52 eV and its dE/dP is 40.2 meV per GPa.", "The remaining notes are on the crystal's structure and ground state.", "The crystal lies 16 meV per atom above another structure of this formula, a measured one (COD 9014595) in space group Pnma."]}, "run_times": {"this_property": ["r²SCAN relaxation in a fixed cell, 9 runs (56 atoms, 54 k-points): from 33 s (1 step) to 74 s (4 steps) on 16 vCPUs (AMD EPYC), summing to 9.9 min.", "r²SCAN single point with band energies, 3 runs (56 atoms, 12 k-points): from 18 s (bands at 24 k-points) to 43 s (bands at 58 k-points) on 16 vCPUs (AMD EPYC), summing to 79 s.", "Together these used 3.0 vCPU-hours."]}}